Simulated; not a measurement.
{"formula": "CsAsSe2", "space_group": "Pbca", "property": "point defect", "of": {"defect": "N on Se's site", "site": ["Se", "8c", 0.0155, 0.6323, 0.7153]}, "method": {"name": "HSE06 supercell at one k-point, with the atoms held where r²SCAN+rVV10 left them after a search in PBEsol, and corrected for its size", "program": "VASP 6.6.1, with our DFT code for the band gap and the permittivities, and pydefect 0.10.1 for the correction"}, "notes": ["Only the nearest neighbours are listed, so longer bonds may be left out.", "The remaining notes are on the crystal's structure and ground state.", "A real form can lie above another if it is made at high pressure or temperature. DFT can also misrank two forms, as r²SCAN puts rutile above anatase, and hcp Co above bcc.", "The gap in r²SCAN+rVV10 is typically 20 to 30% too narrow, by our tests."], "caution": "Some of these results are doubtful; see the notes after them.", "structure": {"cell": {"a": 6.806, "b": 9.651, "c": 16.533}, "sites": [["Cs", "8c", 0.1352, 0.1953, 0.0767], ["As", "8c", 0.2379, 0.0294, 0.2847], ["Se", "8c", 0.0155, 0.6323, 0.7153], ["Se", "8c", 0.1353, 0.029, 0.4184]], "relaxed_in": "r²SCAN+rVV10", "starting_structure": "a measured one from the Crystallography Open Database"}, "values": {"host_band_gap_eV": 2.0, "stable_charges": null, "transition_levels": [{"charges": "+1/-1", "above_valence_band_eV": null, "below_conduction_band_eV": null}]}, "ground_state": {"method": "r²SCAN+rVV10", "program": "our DFT code", "energy_above_hull_meV_per_atom": 7, "magnetic_order": "none"}, "notes_on_the_results": {"notes": ["Charges from +1 to −1 were calculated, in a supercell of 64 atoms whose images lie 11.8 Å apart. There, at one mean-value k-point, away from Γ, VASP relaxed ten defect structures with PBEsol, and then, with r²SCAN+rVV10, the best at each charge that the defect held. A relaxation stops, often at its first step in the second functional, once it is predicted to gain under 4 meV more in the first or 8 meV in the second, and that gain is counted. One that runs out of steps may have up to 50 meV left. The size correction (after Kumagai and Oba) uses a static permittivity of 6.9 to 9.1 by axis. Of two sites it is on the one that is lowest at a charge of −1, by 0.76 eV in PBEsol. Its other charges were started only there, and on another site its levels may differ.", "VASP then ran HSE06 on two of the defect's structures and on the perfect cell, with the atoms held. Those are the states that were stable in r²SCAN or might become so, and the hybrid hasn't tested any other charge. The valence-band top is the perfect cell's highest level, moved by r²SCAN's step from its k-point to the true top, and the gap of 2.0 eV is HSE06's by our DFT code.", "As the Fermi level rises through the gap, the defect's charge seems to go from +1 to −1. (+1/−1) isn't settled: at a charge of 0, the search for a trapped hole found only one that has at most a quarter of its orbital on any one atom, and whose depth this method can't give. Such a carrier can still be a small polaron that one atom shares with its neighbours. By r²SCAN or r²SCAN+rVV10, with the self-interaction taken out, most that we examined had over two thirds of their orbital on seven atoms. Whatever that state's energy, the charges +1 and −1 cross 0.19 eV above the valence-band top and 1.81 eV below the conduction-band bottom, so the acceptor level is at least that deep. The charge of +1 may not be stable at all, since the state at a charge of 0 may lie lower.", "Counting from the valence-band top, the study from r²SCAN+rVV10's energies, in the same gap, has (+1/−1) unsettled at 0.19 eV. Not all of that study's levels are settled.", "At a charge of −1, it has 2 As at 1.81 Å, where Se had 2 As at 2.45 Å, and lies 1.1 Å off the site. At a charge of +1, it has 2 As at 1.81 Å, where Se had 2 As at 2.45 Å, and lies 0.9 Å off the site.", "The remaining notes are on the crystal's structure and ground state.", "The crystal lies 7 meV per atom above another structure of this formula, a measured one (COD 2208447) in space group P2_1/c."], "on_the_method": {"known_error": "Only two deep acceptors' levels were checked, which were 0.06 and 0.13 eV deeper than measured."}}, "run_times": {"this_property": ["Our DFT code, r²SCAN single point (32 atoms, 12 k-points): 24 s on 4 vCPUs (AMD EPYC).", "Our DFT code, r²SCAN single point (32 atoms, 40 k-points): 21 s on 16 vCPUs (AMD EPYC).", "Our DFT code, r²SCAN single point with band energies, 3 runs (32 atoms): from 23 s (12 k-points, bands at 18 k-points) to 31 s (12 k-points, bands at 39 k-points) on 16 vCPUs, summing to 80 s.", "Our DFT code, HSE06 single point with band energies (32 atoms, 6 k-points, bands at 2 k-points): 4.2 min on 32 vCPUs (Intel Xeon).", "Our DFT code, r²SCAN DFPT Γ-point phonons, permittivity and Born charges with their ground state (32 atoms, 18 k-points, further k-points of its own for the field's response): 8.1 min on 16 vCPUs (Intel Xeon).", "pydefect, finite-size charge corrections, 15 runs: 2 to 4 s each on 4 vCPUs (AMD EPYC), summing to 41 s.", "Its runs, timed or not, include those on the perfect crystal, and the semilocal search for the defect's structures."]}}